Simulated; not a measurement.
{"step": "As–H → bare As + H in a nearby bond, in a cell of charge +1", "site": "a dangling bond on As, backed by one As, one Ga and one In", "place": "1.3 Å into the In₀.₅Ga₀.₅As from interface 1, the upper As-terminated (001) face of In₀.₅Ga₀.₅As under Al₂O₃", "stack": "Al₂O₃ on As-terminated In₀.₅Ga₀.₅As(001)", "series": ["H that leaves one passivated site, to end in a nearby bond (at H105, a dangling bond on As, backed by one As, one Ga and one In) in a stack of Al₂O₃ on As-terminated In₀.₅Ga₀.₅As(001), by the charge", "the step X–H → bare X + H in a nearby bond, in a cell of charge +1 (X is the site's own atom), at the dangling bonds in a stack of Al₂O₃ on As-terminated In₀.₅Ga₀.₅As(001)"], "model": "The clean cell has 247 atoms and is 11.8 × 11.7 Å in the plane. It repeats 20 Å of In₀.₅Ga₀.₅As and 12 Å of amorphous Al₂O₃, with no vacuum. The cell is a periodic stack of 20 Å of In₀.₅Ga₀.₅As(001), at its own r²SCAN lattice in the plane, and 12 Å of amorphous Al₂O₃, of about 3.2 g/cm³. The alloy is ordered, with In and Ga in alternate planes that are normal to the interface. The channel's two faces have 13 As–Al and 4 As–H bonds, and 4 As–As between their own atoms. The film has just enough oxygen to close every shell. The learned potentials NEP89 and PET-MAD melted the film and cooled it over about 110 ps, with restraints that kept the faces' chosen bonds, the layers and a small dipole, and kept it from crystallising. It was chosen from several such quenches for a clean gap and a weak field in the channel, in r²SCAN. r²SCAN made and undid 12 defects in it, to let it settle, and relaxed its atoms and its period. A real interface has many local structures, and this is only one model. Its faces' As was allowed to bond to the film's metal but not to O, which sets a large dipole. Seven As atoms there are threefold. In HSE06 the film's bands, and probably its defects' levels with them, lie 1.7 eV lower against the channel than on a cation-terminated (001) face, and the barrier for electrons is 1.1 eV in place of 2.8. Measured barriers are nearer the latter.", "method": "Plane-wave PAW DFT in our DFT code, with waves that fade out about a cutoff of 510 eV and end at 561, the one k-point (¼, ¼, ¼) and 0.01 eV of Gaussian smearing. A model of springs sketched routes for this step, with its possible partners and the sides from which they meet. A learned potential followed those, and proposed 3 routes. The meta-GGA r²SCAN took a single point at each one's top, and relaxed the ends of each, with all atoms free in a fixed lattice. It ran a climbing-image nudged elastic band of five inner images on 1 of them. The screened hybrid HSE06 then relaxed that route's ends and band again. The values in the double range-separated hybrid HISS are single points on HSE06's structures. A charge's periodic images are removed by this study's own solution of Komsa and Pasquarello's model for layered dielectrics. A band edge is the bulk's in the same functional, lined up by the potential in its layer. Every functional's start, top and end were solved with a search for lower electronic states. This is one step at one site of one model, and another mechanism can be lower. The energies have no vibrations, tunnelling or temperature.", "known_errors": "Against 10 measured activation energies of H₂'s reaction with dangling bonds and of the H's loss, with zero-point terms, HSE06 was 0.35 eV off on average (16% of their size). That missed our marks, but beat predicting no change between like cases. The others' mean misses were: HISS 0.36 eV (17%), r²SCAN 0.39 eV (18%). At the Si and Ge of a channel, its barriers counted from H₂ in the gas were on average 0.33 eV too low (21%), and its energies to free an H atom 0.48 eV too high (18%). Some of the measured barriers count from H₂ dissolved in the oxide, which could move that first error by 0.1 eV (6%) either way. Those are all in Si, SiGe, SiC or SiO₂, and no other material's, passivant's or step's energy was checked. This stack's HSE06 barrier for holes from In₀.₅Ga₀.₅As into amorphous Al₂O₃, as a mean over its interfaces, is 1.17 eV (44%) over one laboratory's measurement. This stack's HSE06 barrier for electrons from the valence edge of In₀.₅Ga₀.₅As into amorphous Al₂O₃, as a mean over its interfaces, is 1.76 eV (52%) under the median of 2 laboratories' measurements. In 162 cases drawn at random, a wider search from another seed found a top over 0.1 eV lower in r²SCAN for 11, by up to 1.05 eV (65% of its barrier). In 124 cases, VASP's r²SCAN barrier on the same structures differed by 0.01 eV on average (0.9%).", "notes": ["In HSE06 and r²SCAN H248 ends on As104 alone, and not midway in a bond.", "In HSE06 and r²SCAN the top still has the start's bonds unstretched. They change between other images, where a top of their own wasn't climbed, and could be higher.", "In HSE06, HISS and r²SCAN the start has spin or a change of bonds elsewhere in the stack. Its energy then depends on this thin cell, so no barrier or reaction energy uses it.", "In HSE06, HISS and r²SCAN the top has spin or a change of bonds elsewhere in the stack. Its energy then depends on this thin cell, so no barrier or reaction energy uses it.", "In HSE06, HISS and r²SCAN the end has spin or a change of bonds elsewhere in the stack. Its energy then depends on this thin cell, so no barrier or reaction energy uses it."], "conventions": "The reaction energy is the end's less the start's. Each is this route's own local minimum, with the reactants or the products side by side, and their lowest form can lie well under it. Atoms keep their numbers in the clean stack, but for added ones and the site's own H, which follow those, and z runs across the layers. Each near atom is given in one periodic image, so a bond may cross the cell's edge. An IAO charge is an atom's charge in our DFT code's intrinsic atomic orbitals. This thin cell's gap is wider than the bulk's, so it can hold a carrier on atoms that it would leave in a thick layer.", "bonds_in_HSE06": {"broken": ["As99–H248"], "formed": ["As104–H248"]}, "paths": {"HSE06": {"distance_along_it_angstrom": [0.0, 1.43, 2.38, 3.43, 4.56, 5.41, 6.41], "uncorrected_energy_eV": [0.0, 1.21, 0.85, 1.04, 0.95, 0.81, 0.44], "lengths_angstrom": {"In89–H248": [4.62, 3.82, 3.79, 3.19, 2.9, 2.79, 2.7], "As99–H248": [1.51, 1.52, 1.52, 1.55, 1.66, 2.25, 2.99], "As104–H248": [3.06, 2.37, 2.65, 2.12, 1.8, 1.55, 1.53]}}, "r²SCAN": {"distance_along_it_angstrom": [0.0, 1.42, 2.33, 3.47, 4.56, 5.41, 6.36], "uncorrected_energy_eV": [0.0, 1.08, 0.8, 0.97, 0.91, 0.74, 0.43], "lengths_angstrom": {"In89–H248": [4.63, 3.89, 3.78, 3.19, 2.91, 2.76, 2.69], "As99–H248": [1.52, 1.51, 1.52, 1.58, 1.66, 2.32, 2.99], "As104–H248": [3.08, 2.53, 2.68, 2.03, 1.8, 1.54, 1.53]}}}, "hydrogen's_vibrations_in_r²SCAN": {"moving_atoms_with_all_others_held": ["H248"], "harmonic_modes_per_cm": {"start": [503, 621, 2141], "top": [169, 479, 2136], "end": [545, 664, 2077]}, "note": "The top's unstable mode needs atoms that are held here, so it isn't among these, and the top's zero-point term keeps a mode too many.", "zero_point_energy_to_add_eV": {"barrier": {"H": -0.03, "D": -0.021}, "reverse_barrier": {"H": -0.031, "D": -0.022}, "reaction_energy": {"H": 0.001, "D": 0.001}}}, "electrons_in_HSE06": {"gap of In₀.₅Ga₀.₅As, eV": 0.52, "start": {"iao_charges": {"H248": -0.01, "As99": 0.06, "In89": 0.23, "As104": -0.12}, "hirshfeld_spins": {"As4": 0.66}}, "top": {"iao_charges": {"H248": 0.03, "As99": -0.14, "In89": 0.22, "As104": 0.06}, "hirshfeld_spins": {"As4": 0.66}}, "end": {"iao_charges": {"H248": -0.01, "As99": -0.18, "In89": 0.25, "As104": 0.03}, "hirshfeld_spins": {"As4": 0.66}}}, "ends_in_HSE06": {"start": [{"atom": "H248", "bonds_angstrom": {"As99": 1.515}}, {"atom": "As99", "bonds_angstrom": {"H248": 1.515, "As104": 2.487, "Ga92": 2.583, "In91": 2.638}, "bond_angles_degrees": [96.9, 104.2, 107.0, 109.7, 115.9, 120.8]}, {"atom": "In89", "bonds_angstrom": {"As97": 2.631, "As83": 2.663, "As104": 2.67, "As86": 2.7}, "bond_angles_degrees": [88.1, 101.8, 104.9, 111.6, 117.2, 125.0]}, {"atom": "As104", "bonds_angstrom": {"As99": 2.487, "Ga96": 2.55, "In89": 2.67}, "bond_angles_degrees": [92.7, 101.9, 107.6]}], "end": [{"atom": "H248", "bonds_angstrom": {"As104": 1.526}}, {"atom": "As99", "bonds_angstrom": {"As104": 2.514, "Ga92": 2.542, "In91": 2.632}, "bond_angles_degrees": [92.7, 101.4, 103.2]}, {"atom": "In89", "bonds_angstrom": {"As97": 2.584, "As83": 2.662, "As86": 2.667, "As104": 2.7}, "bond_angles_degrees": [88.3, 91.1, 107.7, 108.0, 113.5, 134.7]}, {"atom": "As104", "bonds_angstrom": {"H248": 1.526, "As99": 2.514, "Ga96": 2.682, "In89": 2.7}, "bond_angles_degrees": [68.4, 73.5, 92.0, 104.2, 119.6, 121.8]}]}, "near_atoms_in_HSE06_angstrom": {"start": {"H248": [0.42, -0.83, 0.11], "As99": [0.1, -0.54, -1.34], "As104": [-1.85, 0.95, -0.92], "O217": [-0.97, 0.33, 3.03], "Ga92": [2.2, 0.34, -2.55], "O170": [1.97, -1.03, 2.59], "O229": [-0.27, -2.17, 2.78], "In91": [-0.97, -2.73, -2.34], "Al185": [0.42, -0.71, 3.58], "Al200": [1.47, -2.71, 2.22], "In89": [-0.73, 3.0, -2.23], "O153": [0.75, -3.89, 0.93], "O247": [-2.92, 2.96, 0.91], "O191": [-3.73, -1.06, 1.56], "As97": [1.48, 3.8, -1.05], "As83": [0.79, 1.73, -4.02], "Al113": [0.91, 4.24, 1.25], "Ga96": [-3.71, 0.26, -2.52], "As88": [-2.52, -1.38, -3.95], "Al225": [-4.19, 2.12, 1.68], "O186": [-0.66, 5.15, 1.13], "In75": [-0.83, 0.13, -5.31], "H106": [-4.07, 3.54, -1.11], "As86": [-2.36, 4.57, -3.69], "Ga90": [2.13, 5.76, -2.42], "As87": [-5.09, 1.75, -3.93], "Ga78": [-3.74, 3.21, -5.34]}, "top, those over 0.1 Å from the start": {"H248": [0.0, 0.0, 0.0], "As99": [0.69, -0.94, -0.98], "As104": [-1.94, 1.07, -0.85], "In91": [-0.96, -2.58, -2.22], "O247": [-2.88, 2.85, 0.84], "Ga96": [-3.79, 0.39, -2.47], "As88": [-2.51, -1.27, -3.86]}, "end, those over 0.1 Å from the start": {"H248": [-1.55, 0.83, -2.9], "As99": [0.17, -0.51, -0.86], "As104": [-1.75, 1.01, -1.4], "Ga92": [2.01, 0.29, -2.42], "In91": [-0.86, -2.51, -2.23], "In89": [-0.57, 3.27, -2.3], "O247": [-2.85, 2.85, 0.92], "As97": [1.59, 3.88, -1.02], "Ga96": [-3.98, 0.11, -2.6], "Ga90": [2.15, 5.85, -2.45]}}, "run_times": ["r²SCAN relaxation in our DFT code (247 atoms): 162 s on 16 vCPUs (AMD EPYC).", "r²SCAN single point with a search for lower states in our DFT code (247 atoms): 108 s on 32 vCPUs (AMD EPYC).", "sketches of the reaction's routes from a model of springs: 2 s on 2 vCPUs (AMD EPYC).", "searches for saddles and their ends with a learned potential, and not DFT (247 atoms): 13 s on one shared H100.", "r²SCAN single point in our DFT code, 3 runs (247 atoms): 117 to 426 s each on 16 vCPUs (AMD EPYC, AMD EPYC 9755, Intel Xeon).", "r²SCAN relaxation of a reaction's end in our DFT code, 5 runs (247 atoms): 374 to 2,926 s each on 16 vCPUs (AMD EPYC 9755, AMD EPYC 9R45, Intel Xeon).", "r²SCAN relaxation of a reaction's end in our DFT code (247 atoms): 31 s on one H100.", "r²SCAN elastic band in our DFT code (247 atoms): 114 s on one H100.", "r²SCAN single point with a search for lower states in our DFT code, 3 runs (247 atoms): 19 to 24 s each on one H100.", "HSE06 relaxation in our DFT code (247 atoms): 280 s on 32 vCPUs (AMD EPYC).", "HSE06 single point with a search for lower states in our DFT code (247 atoms): 54 s on one H200.", "HSE06 relaxation of a reaction's end in our DFT code, 2 runs (247 atoms): 31 to 43 s each on one H100.", "HSE06 elastic band in our DFT code (247 atoms): 327 s on one H100.", "HSE06 single point with a search for lower states in our DFT code, 3 runs (247 atoms): 57 to 66 s each on one H100.", "HISS single point with a search for lower states in our DFT code, 3 runs (247 atoms): 70 to 100 s each on one H100.", "HISS single point with a search for lower states in our DFT code (247 atoms): 81 s on one H200.", "r²SCAN displacements of hydrogen in our DFT code, 3 runs (247 atoms): 1,670 to 2,642 s each on 16 vCPUs (Intel Xeon)."]}